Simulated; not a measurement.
{"formula": "Na2PbI4", "space_group": "Cmmm", "property": "point defect", "of": {"defect": "I vacancy", "site": ["I", "4g", 0.2434, 0, 0]}, "method": {"name": "DD-RSH-CAM supercell at one k-point, with the atoms held where r²SCAN+rVV10 left them after a search in PBEsol, and corrected for its size", "program": "VASP 6.6.1, with our DFT code for the band gap and the permittivities, and pydefect 0.10.1 for the correction", "known_error": "Seven anion vacancies' levels were 0.2 eV from measured ones on average."}, "notes": ["Charges from +1 to −3 were calculated, in a supercell of 56 atoms whose images lie 12.8 Å apart. There, at one mean-value k-point, away from Γ, VASP relaxed 14 defect structures with PBEsol, and then, with r²SCAN+rVV10, the best at each charge that the defect held. A relaxation stops, often at its first step in the second functional, once it is predicted to gain under 4 meV more in the first or 8 meV in the second, and that gain is counted. One that runs out of steps may have up to 50 meV left. The size correction (after Kumagai and Oba) uses a static permittivity of 6.7 to 13.7 by axis. Of two sites it is on the one that is lowest at a charge of +1, by 0.09 eV in PBEsol. Its other charges were started only there, and on another site its levels may differ.", "A charge more negative than −1 would be unusual for this defect, and isn't counted.", "The remaining notes are on the crystal's structure and ground state.", "Without spin–orbit coupling, the gap in r²SCAN+rVV10 of a halide of Tl or Pb is typically about 10% too narrow.", "With spin–orbit coupling a gap in r²SCAN+rVV10 is usually too narrow, so it needn't be nearer the real one than the gap without."], "caution": "Some of these results are doubtful; see the notes after them.", "structure": {"cell": {"a": 8.981, "b": 12.824, "c": 4.543}, "sites": [["Na", "4e", 0.25, 0.25, 0], ["Pb", "2c", 0.5, 0, 0.5], ["I", "4g", 0.2434, 0, 0], ["I", "4j", 0, 0.2481, 0.5]], "relaxed_in": "r²SCAN+rVV10", "starting_structure": "a calculated one from the Alexandria database"}, "values": {"host_band_gap_eV": 4.4, "stable_charges": [1, 0, -1], "further_charges_may_be_stable": true, "transition_levels": [{"charges": "+1/0", "above_valence_band_eV": 2.82, "below_conduction_band_eV": 1.58}, {"charges": "0/-1", "above_valence_band_eV": 3.18, "below_conduction_band_eV": 1.22}]}, "ground_state": {"method": "r²SCAN+rVV10", "program": "our DFT code", "energy_above_hull_meV_per_atom": 2, "magnetic_order": "none"}, "notes_on_the_results": {"notes": ["VASP then ran DD-RSH-CAM on five of the defect's structures and on the perfect cell, with the atoms held. Those are the states that were stable in r²SCAN or might become so, and the hybrid hasn't tested any other charge. The valence-band top is the perfect cell's highest level, moved by r²SCAN's step from its k-point to the true top, and the gap of 4.4 eV is DD-RSH-CAM's by our DFT code. These values leave out spin–orbit coupling, which narrows the ground state's gap by 0.64 eV. DD-RSH-CAM's share of exact exchange falls from 100% at short range to 24% at long range, which is the inverse of the crystal's electronic permittivity, and is half way between at 0.4 Å.", "The study in r²SCAN has these doubts. At a charge of −3, but for the move of the conduction-band bottom to HSE06's, electrons are bound hardly more deeply than in the perfect crystal, if at all, and may lie on the host. So that charge isn't counted. Whether a charge more negative than −1 is stable isn't known, since that turns on an energy that this method can't give. The hybrid ran only on its structures, so a level beside a charge of −3 isn't settled here either.", "As the Fermi level rises through the gap, the defect's charge seems to go from +1 to 0, then −1, then −3. (+1/0) lies 2.82 eV above the valence-band top and 1.58 eV below the conduction-band bottom. (0/−1) lies 3.18 eV above the valence-band top and 1.22 eV below the conduction-band bottom. (−1/−3) isn't settled, and came out 3.87 eV above the valence-band top and 0.52 eV below the conduction-band bottom. It takes more than one electron at once (negative U), and there the charge −2 lies 0.14 eV higher.", "Counting from the valence-band top, the study from r²SCAN+rVV10's energies, in HSE06's gap of 3.6 eV, has (+1/0) at 2.14 eV; (0/−1) at 2.49 eV; (−1/−3) at 3.25 eV. That puts (+1/0) 1.42 eV, (0/−1) 1.08 eV and (−1/−3) 0.32 eV below HSE06's conduction-band bottom. Not all of that study's levels are settled.", "At a charge of +1, its 2 nearest Na (at first 3.21 Å away) move about 0.2 Å outwards, and its 2 nearest Pb (at first 3.24 Å away) move about 0.15 Å outwards. At a charge of 0, with one unpaired electron and 74% of the atoms' spin on two Pb, its 2 nearest Na (at first 3.21 Å away) move about 0.1 Å outwards, and its 2 nearest Pb (at first 3.24 Å away) move about 0.35 Å inwards. At a charge of −1, its 2 nearest Na (at first 3.21 Å away) move by up to 0.1 Å outwards and 0.2 Å inwards, and its 2 nearest Pb (at first 3.24 Å away) move about 0.5 Å inwards. At a charge of −3, its 2 nearest Na (at first 3.21 Å away) move about 0.15 Å outwards, and its 2 nearest Pb (at first 3.24 Å away) move about 0.5 Å inwards.", "At a charge of −3 the defect has more electrons than its kind usually holds. The extra electrons may be trapped on the host's atoms beside it, and no run shows whether they would be lower if trapped far away."]}, "run_times": {"this_property": ["Our DFT code, r²SCAN DFPT permittivity and Born charges with their ground state (7 atoms, 32 k-points, 150-point k-mesh for the density and further k-points of its own for the field's response): 72 s on 4 vCPUs (Intel Xeon).", "Our DFT code, RPA@r²SCAN dielectric matrix at one q-point with its ground state (7 atoms, 2 k-points, 1,091 empty bands, 150 eV screening cutoff): 26 s on 16 vCPUs (Intel Xeon).", "Our DFT code, DD-RSH-CAM single point (7 atoms, 36 k-points): 35 s on 16 vCPUs (Intel Xeon).", "Our DFT code, DD-RSH-CAM's screened stand-in single point with band energies (7 atoms, 36 k-points, bands at 5 k-points): 79 s on 16 vCPUs (Intel Xeon).", "Our DFT code, r²SCAN single point, 2 runs (7 atoms): 7 s (32 k-points) and 9 s (144 k-points) on 4 vCPUs (Intel Xeon).", "Our DFT code, r²SCAN single point with band energies, 3 runs (7 atoms): from 6 s (105 k-points, bands at 4 k-points) to 9 s (32 k-points, bands at 64 k-points) on 4 vCPUs, summing to 22 s.", "Our DFT code, HSE06 single point with band energies (7 atoms, 36 k-points, bands at 5 k-points): 66 s on 16 vCPUs (Intel Xeon).", "Our DFT code, r²SCAN DFPT Γ-point phonons, permittivity and Born charges with their ground state (7 atoms, 32 k-points, 150-point k-mesh for the density and further k-points of its own for the field's response): 26 s on 16 vCPUs (Intel Xeon).", "pydefect, finite-size charge corrections, 19 runs: 2 to 4 s each on 4 vCPUs, summing to 50 s.", "Its runs, timed or not, include those on the perfect crystal, and the semilocal search for the defect's structures."]}}